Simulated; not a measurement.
{"formula": "TlBa2LaO5", "space_group": "Cmc2_1", "property": "refractive index and optical absorption", "method": {"name": "r²SCAN by independent particles, moved to HSE06's gap, without excitons, local fields, phonons or spin–orbit coupling", "program": "dft", "known_error": "In our tests on 54 crystals with direct gaps over 1.2 eV, it missed the refractive index measured below the gap by 3% on average, while Abbe numbers were about a quarter too high, and absorption near the edge was often only half the measured."}, "notes": ["If p, d or f levels of Tl form a band edge, spin–orbit coupling mixes them, which can brighten a weak or forbidden transition, though not one that parity forbids. r²SCAN misplaces the f levels of La, so the transitions from or to them are unreliable.", "The onsets share the error of HSE06's gap. In our tests on 150 semiconductors to which it gave 1 to 4 eV, HSE06 missed the measured gap by 0.3 eV on average, and was up to about 1 eV too narrow in ionic ones.", "The remaining notes are on the crystal's structure and ground state.", "The gap in r²SCAN is typically 20 to 30% too narrow, by our tests."], "structure": {"cell": {"a": 3.709, "b": 15.214, "c": 11.455}, "sites": [["Tl", "4a", 0, 0.0184, 0], ["Ba", "4a", 0, 0.3653, 0.1784], ["Ba", "4a", 0, 0.3892, 0.7684], ["La", "4a", 0, 0.2826, 0.4604], ["O", "4a", 0, 0.0058, 0.6836], ["O", "4a", 0, 0.1278, 0.4639], ["O", "4a", 0, 0.1868, 0.0908], ["O", "4a", 0, 0.2181, 0.8212], ["O", "4a", 0, 0.4465, 0.4093]], "relaxed_in": "r²SCAN", "starting_structure": "a calculated one from the Alexandria database"}, "values": {"refractive_index_at_long_wavelengths": 2.1, "electronic_permittivity": 4.42, "refractive_index_at_589_nm": 2.22, "refractive_index_at_589_nm_by_polarisation": {"along a": 2.22, "along b": 2.23, "along c": 2.19}, "birefringence_at_long_wavelengths": 0.026, "birefringence_at_589_nm": 0.038, "abbe_number": null, "onset_of_direct_absorption_at_1_per_μm_eV": 2.55, "onset_above_band_gap_eV": 0.28, "onset_of_direct_absorption_at_10_per_μm_eV": 3.3, "direct_absorption_at_589_nm_per_μm": 0, "efficiency_of_an_ideal_solar_cell_0.5_μm_thick_by_direct_absorption_percent": 10.8}, "ground_state": {"method": "r²SCAN", "program": "dft", "energy_above_hull_meV_per_atom": 22, "magnetic_order": "none"}, "notes_on_the_results": {"notes": ["Every transition is moved up by 0.86 eV, which makes the least direct gap 2.36 eV, as in HSE06. The band gap in HSE06 is 2.28 eV, and without phonons nothing is absorbed between the two.", "The transition across r²SCAN's least direct gap, at Γ, is weak: its Kane energy 2|p|²/m is 0.02 eV, as a mean over polarisations (0.00 along a, 0.00 along b and 0.05 along c). The first transition at that point whose mean Kane energy is 1 eV or more lies 0.43 eV higher.", "The polarisations' onsets lie close together: their spread, from where one reaches 1 per μm to where all do, is 0.07 eV.", "Up to 9 eV, the mean ε₂, smoothed by 0.1 eV, has peaks of 2.0 at 5.3 eV and 4.9 at 7.3 eV.", "The mean index rises by 0.1579 from 656 to 486 nm, for an Abbe number of 7.7, which doesn't count, since the crystal absorbs at or near those wavelengths.", "Sunlight (AM1.5G) offers 9.3 mA/cm² above the band gap of 2.28 eV, of which a film 500 nm thick on a mirror, with no reflection at its front, absorbs 6.0 by direct transitions. With only the radiative loss of a perfect absorber with that gap, a film's efficiency would be 10.8%.", "Spin–orbit coupling, which is left out, narrows the band gap by 0.06 eV, but hardly changes the least direct one."]}, "run_times": {"this_property": ["HSE06 single point with band energies (18 atoms, 81 k-points, bands at 8 k-points): 2.0 min on 16 vCPUs (Intel Xeon).", "r²SCAN single point with independent-particle optics (18 atoms, 81 k-points, 183 bands, k·p interpolation between the k-points): 2.4 min on 4 vCPUs (Intel Xeon).", "r²SCAN single point with independent-particle optics (18 atoms, 81 k-points, 1 k-point for the optics, 72 empty bands): 79 s on 4 vCPUs (Intel Xeon).", "Together these used 48 vCPU-minutes."]}}